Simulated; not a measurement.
{"formula": "Sr2ZnIn2", "space_group": "C2/m", "property": "Bader charges", "method": {"name": "r²SCAN, with Bader's analysis of the density", "program": "our DFT code", "known_error": "In our tests on over 100 crystals, our DFT code's and VASP's mean charges of an element differed by 0.01 e in the median, and by about 0.3 e at most, in perchlorates, where our DFT code's match a calculation with all the electrons."}, "notes": ["Sites are numbered by element in the order of the structure's list, and are given only where an element's atoms differ by 0.05 e or more.", "A Bader charge is not an oxidation state: in a salt it's usually smaller, and in an alloy it also counts how the atoms share the space.", "Our own script averages the atoms' charges, and gives any maximum of the density on a bond between two like atoms of a non-metal or metalloid to those atoms.", "Electrons between the atoms, as in an electride, count as an atom's unless the density has a maximum there."], "structure": {"cell": {"a": 11.9, "b": 4.804, "c": 12.035, "beta": 118.06}, "sites": [["Sr", "4i", 0.0164, 0, 0.339], ["Sr", "4i", 0.1921, 0, 0.1094], ["Zn", "4i", 0.2767, 0, 0.6542], ["In", "4i", 0.3492, 0, 0.4371], ["In", "4i", 0.488, 0, 0.121]], "relaxed_in": "r²SCAN", "starting_structure": "a calculated one from the Alexandria database"}, "values": {"mean_charges_e": {"Sr": 1.32, "Zn": -0.58, "In": -1.03}, "charges_of_unlike_sites_e": {"In1": -0.71, "In2": -1.35}, "mean_basin_volumes_Å3": {"Sr": 22.4, "Zn": 26.3, "In": 40.4}}, "ground_state": {"method": "r²SCAN", "program": "our DFT code", "energy_above_hull_meV_per_atom": 26, "magnetic_order": "none"}, "run_times": {"this_property": ["Our DFT code, r²SCAN single point with Bader charges (10 atoms, 300 k-points): 15 s on 16 vCPUs (AMD EPYC)."]}}